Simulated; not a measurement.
{"formula": "Sr2SiF8", "space_group": "C2/m", "property": "lattice thermal conductivity", "of": {"temperature_K": 300}, "method": {"name": "harmonic phonons by finite displacements in r²SCAN", "program": "Our DFT code for the forces and phonopy 4.13 for the interpolation, with our own scripts for the force constants and sums", "known_error": "In our tests of r²SCAN, 11 of 136 crystals with a measured structure had an imaginary mode, and in 7 crystals whose lowest mode was at 20i to 73i cm⁻¹, VASP's lay within 9 cm⁻¹ of it."}, "notes": ["Wavevectors q are in the reciprocal axes of the conventional cell.", "The remaining notes are on the crystal's structure and ground state.", "The gap of a halide in r²SCAN is typically 25 to 35% too narrow, by our tests."], "values": {"conductivity_W_per_m_K": null}, "structure": {"cell": {"a": 9.675, "b": 7.339, "c": 4.643, "beta": 109.6}, "sites": [["Sr", "4i", 0.333, 0, 0.6467], ["Si", "2a", 0, 0, 0], ["F", "4i", 0.1063, 0, 0.7849], ["F", "4i", 0.4056, 0, 0.1954], ["F", "8j", 0.1106, 0.1637, 0.2301]], "relaxed_in": "r²SCAN", "starting_structure": "a calculated one from the Alexandria database"}, "ground_state": {"method": "r²SCAN", "program": "our DFT code", "energy_above_hull_meV_per_atom": 37, "magnetic_order": "none"}, "notes_on_the_results": {"notes": ["No conductivity was calculated, since the Boltzmann equation needs every phonon to be real.", "There are imaginary modes at 2 of the 9 wavevectors that were calculated. The lowest calculated mode is 16i cm⁻¹ at q = (1/2, 0, −1/4). It has 47% of its kinetic energy on Sr and 46% on F, and moves the atoms mostly along b. F moves furthest. So the crystal would probably distort at 0 K, unless zero-point motion prevents it. Heat can make such a structure stable, which harmonic phonons can't show."]}, "run_times": {"this_property": ["Our DFT code, r²SCAN single point, 23 runs (11 atoms, 128 k-points): 11 to 21 s each on 4 vCPUs (AMD EPYC), summing to 7.1 min.", "Our DFT code, r²SCAN single point, 107 runs: from 8 s (22 atoms, 64 k-points) to 43 s (44 atoms, 32 k-points) on 16 vCPUs, summing to 30 min.", "Our DFT code, r²SCAN DFPT permittivity and Born charges with their ground state (11 atoms, 60 k-points, further k-points of its own for the field's response): 10 s on 16 vCPUs (AMD EPYC).", "phonopy, phonon spectrum and thermal properties from given force constants (11 atoms): 7 s on 4 vCPUs (Intel Xeon).", "phonopy, phonon density of states from given force constants (11 atoms): 3 s on 4 vCPUs (Intel Xeon).", "Together these used 8.4 vCPU-hours."]}}